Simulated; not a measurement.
{"formula": "Fe2Rh3Pd", "space_group": "P4/mmm", "property": "Bader charges", "method": {"name": "r²SCAN, with Bader's analysis of the density", "program": "our DFT code", "known_error": "In our tests on over 100 crystals, our DFT code's and VASP's mean charges of an element differed by 0.01 e in the median, and by about 0.3 e at most, in perchlorates, where our DFT code's match a calculation with all the electrons."}, "notes": ["Sites are numbered by element in the order of the structure's list, and are given only where an element's atoms differ by 0.05 e or more.", "A Bader charge is not an oxidation state: in a salt it's usually smaller, and in an alloy it also counts how the atoms share the space.", "Our own script averages the atoms' charges, and gives any maximum of the density on a bond between two like atoms of a non-metal or metalloid to those atoms.", "Electrons between the atoms, as in an electride, count as an atom's unless the density has a maximum there.", "The remaining notes are on the crystal's structure and ground state.", "r²SCAN puts the magnetic metals Cr, Fe and Co too low in energy beside many of their compounds, so one that has been made can seem unstable, most of all where that element is among its competing phases.", "r²SCAN can give a metal moments that are too large, or that the real one lacks, and can choose the wrong order."], "caution": "The crystal's structure or ground state is in some doubt; see the notes after the results.", "values": {"mean_charges_e": {"Fe": 0.72, "Rh": -0.43, "Pd": -0.15}, "charges_of_unlike_sites_e": {"Rh1": -0.62, "Rh2": -0.34}, "mean_basin_volumes_Å3": {"Fe": 9.9, "Rh": 15.9, "Pd": 16.0}}, "structure": {"cell": {"a": 2.948, "c": 9.608}, "sites": [["Fe", "2g", 0, 0, 0.1607], ["Rh", "1c", 0.5, 0.5, 0], ["Rh", "2h", 0.5, 0.5, 0.3074], ["Pd", "1b", 0, 0, 0.5]], "relaxed_in": "r²SCAN", "starting_structure": "a calculated one from the Alexandria database"}, "ground_state": {"method": "r²SCAN", "program": "our DFT code", "energy_above_hull_meV_per_atom": 42, "magnetic_order": "ferromagnetic"}, "notes_on_the_results": {"notes": ["The remaining notes are on the crystal's structure and ground state.", "The ground state leaves out spin–orbit coupling, which is strong on Rh, and can change or remove the moments, and with them the order and any gap."]}, "run_times": {"this_property": ["Our DFT code, r²SCAN single point with Bader charges (6 atoms, 1,152 k-points, spin-polarised): 85 s on 4 vCPUs (Intel Xeon)."]}}